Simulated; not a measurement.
{"formula": "CaAg2TiF8", "space_group": "P2/m", "property": "electronic permittivity and Born charges", "method": {"name": "HSE06 perturbation theory, with the ions held, on the structure from r²SCAN", "program": "dft", "known_error": "In our tests of HSE06 on 19 crystals without moments, the electronic permittivity was typically 2% from the measured one, and at worst 35% too low."}, "notes": ["The indices and the reflectance, at normal incidence, hold well below the gap and above the vibrations, and the polarisability is by Clausius and Mossotti's relation. A single permittivity is a mean over directions, and the single index and the reflectance follow from the mean electronic permittivity. The principal indices are listed lowest first, and the birefringence is their spread.", "Tensors have x along a and y in the plane of a and b, and a Born tensor is that of the atom at its site's listed position, with a row for each direction of the field. An element's sites are numbered in the structure's order.", "The remaining notes are on the crystal's structure and ground state.", "r²SCAN puts Cu's and Ag's filled d levels too high, so such a compound's gap is typically 1 to 2 eV too narrow, and can close."], "caution": "Some of these results are doubtful; see the notes after them.", "values": {"electronic_permittivity": 2.45, "refractive_index": 1.57, "principal_refractive_indices": [1.526, 1.567, 1.604], "birefringence": 0.079, "reflectance_below_the_gap": 0.049, "electronic_polarisability_Å3_per_formula_unit": 14.1, "electronic_permittivity_tensor": [[2.4, 0, 0.11], [0, 2.45, 0], [0.11, 0, 2.5]], "born_charges_e": [{"site": "Ag", "mean": 1.35, "tensor": [[1.04, 0, 0.06], [0, 1.43, 0], [-0.01, 0, 1.58]]}, {"site": "Ca", "mean": 2.42, "tensor": [[2.35, 0, 0.39], [0, 2.81, 0], [0.47, 0, 2.1]]}, {"site": "Ti", "mean": 4.68, "tensor": [[4.79, 0, 0.29], [0, 4.54, 0], [0.64, 0, 4.72]]}, {"site": "F1", "mean": -1.23, "tensor": [[-1.08, 0, -0.37], [0, -1.37, 0], [-0.36, 0, -1.24]]}, {"site": "F2", "mean": -1.26, "tensor": [[-1.57, 0, -0.92], [0, -0.74, 0], [-0.89, 0, -1.48]]}, {"site": "F3", "mean": -1.21, "tensor": [[-0.98, -0.34, 0.44], [-0.26, -1.5, 0.39], [0.36, 0.47, -1.14]]}]}, "structure": {"cell": {"a": 4.711, "b": 6.807, "c": 5.661, "beta": 92.89}, "sites": [["Ag", "2i", 0, 0.259, 0], ["Ca", "1g", 0.5, 0, 0.5], ["Ti", "1h", 0.5, 0.5, 0.5], ["F", "2m", 0.1314, 0, 0.2539], ["F", "2n", 0.1768, 0.5, 0.2986], ["F", "4o", 0.3574, 0.2944, 0.6848]], "relaxed_in": "r²SCAN", "starting_structure": "a calculated one from the Alexandria database"}, "ground_state": {"method": "r²SCAN", "program": "dft", "energy_above_hull_meV_per_atom": 81, "magnetic_order": "none"}, "notes_on_the_results": {"notes": ["The structure's stability wasn't tested in HSE06. In r²SCAN a vibration at Γ is imaginary, at 62i cm⁻¹."]}, "run_times": {"this_property": ["HSE06 single point (12 atoms, 24 k-points): 21 s on 16 vCPUs (Intel Xeon).", "HSE06 DFPT permittivity and Born charges with their ground state (12 atoms, 24 k-points, further k-points of its own for the field's response): 62 s on 16 vCPUs (Intel Xeon).", "Together these used 22 vCPU-minutes."]}}